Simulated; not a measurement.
{"formula": "C5H6O6U", "space_group": "P2_1/c", "property": "surface energy and band edges", "of": {"face": "(0 1 1)", "termination": "half a plane of O, with H at 0.16 Å beneath it as cut"}, "method": {"name": "r²SCAN+rVV10 on a slab, with HSE06 for the band edges that are marked so", "program": "dft", "known_error": "In our tests on ten faces, ionisation energies were on average 0.4 eV off in HSE06 and 0.8 in r²SCAN, and up to 1.1 and 1.7 too low (MgO), and seven faces' affinities 0.3 and 0.4 eV off on average, and up to 0.9 and 1.2; the surface energy is untested."}, "notes": ["The band edges are the crystal's own, and leave out the face's states in the gap.", "Layers, chains or molecules can stay where the learned potential left them, with forces under the limit, so the outer atoms' moves are unsure.", "The cut leaves half of one plane on each side, and a face that ends in a whole plane can have very different values.", "The cut breaks 6.1 U–O (2.42 to 2.52 Å) bonds per nm², for the two new faces together.", "The slab is bare and stoichiometric. A learned potential (PET-OMat) chose its cut and starting positions, from which r²SCAN+rVV10 relaxed it, with its middle held. A reconstruction may have been missed.", "The remaining notes are on the crystal's structure and ground state.", "Where empty 5f levels set the gap, that in r²SCAN+rVV10 can be far narrower than a hybrid functional's, and we haven't tested it against measurement.", "With spin–orbit coupling a gap in r²SCAN+rVV10 is usually too narrow, so it needn't be nearer the real one than the gap without."], "caution": "The crystal's structure or ground state is in some doubt; see the notes after the results.", "structure": {"cell": {"a": 5.912, "b": 9.172, "c": 13.87, "beta": 88.69}, "sites": [["U", "4e", 0.0822, 0.219, 0.0047], ["H", "4e", 0.1413, 0.6312, 0.7588], ["H", "4e", 0.2522, 0.1052, 0.7459], ["H", "4e", 0.2813, 0.5839, 0.2717], ["H", "4e", 0.3656, 0.0899, 0.3294], ["H", "4e", 0.3872, 0.6742, 0.6948], ["H", "4e", 0.42, 0.5869, 0.8721], ["C", "4e", 0.1834, 0.5315, 0.128], ["C", "4e", 0.2315, 0.0191, 0.1517], ["C", "4e", 0.298, 0.5832, 0.7296], ["C", "4e", 0.3128, 0.4996, 0.2175], ["C", "4e", 0.4354, 0.5162, 0.8093], ["O", "4e", 0.0671, 0.6464, 0.1225], ["O", "4e", 0.1128, 0.5293, 0.5813], ["O", "4e", 0.1678, 0.7404, 0.4241], ["O", "4e", 0.1992, 0.0591, 0.5591], ["O", "4e", 0.281, 0.1518, 0.1518], ["O", "4e", 0.3331, 0.1898, 0.9345]], "relaxed_in": "r²SCAN+rVV10", "starting_structure": "a measured one from the Crystallography Open Database", "slab": {"atoms": 216, "thickness_A": 22.9, "surface_cell": {"a": 5.91, "b": 16.63, "gamma": 91.1}}}, "values": {"surface_energy_J_per_m2": 0.53, "ionisation_energy_eV": 7.81, "electron_affinity_eV": 4.91, "ionisation_energy_hse06_eV": 8.65, "electron_affinity_hse06_eV": 3.99, "gap_at_face_eV": 1.65, "filled_surface_states_above_valence_top_eV": 1.25, "tensile_surface_stress_averaged_over_directions_N_per_m": 0.0, "outer_atoms_move_out_from_slab_middle_A": {"O": 0.07}}, "ground_state": {"method": "r²SCAN+rVV10", "program": "dft", "energy_above_hull_meV_per_atom": 128, "magnetic_order": "none"}, "notes_on_the_results": {"notes": ["The band edges in HSE06 rest on its gap for the crystal, of 4.66 eV. Spin–orbit coupling, which is left out, may narrow this gap, as it does those of UO₃'s forms by 0.4 to 1.0 eV (Wei et al., 2025). Without it, HSE06's gaps for four of those are 0.3 to 1.3 eV wider than the measured ones. A uranyl group also absorbs light from about 2.5 eV (Skrodzki et al., 2018, Sci. Rep. 8, 11629), by an excitation within the group, which a band gap leaves out.", "The values leave out spin–orbit coupling, which takes the crystal's gap from 2.90 to 2.58 eV, and can move both band edges.", "Another cut of this face gives 0.5 J/m².", "The remaining notes are on the crystal's structure and ground state.", "Its volume ends 5% smaller than in the measured structure from which it began. The calculation leaves out thermal and zero-point expansion.", "The ground state's band edges weren't searched for again with spin–orbit coupling, so its gap with that may be too wide."]}, "run_times": {"this_property": ["The learned potential PET-OMat, first guess at the structure, which DFT may not use (72 atoms): 40 s on 4 vCPUs (AMD EPYC).", "The learned potential PET-OMat, screening and relaxations of candidate slabs, 6 runs: from 14 s (at most 128 atoms) to 18 min (at most 200 atoms, 5 faces) on 16 vCPUs (AMD EPYC), summing to 47 min.", "r²SCAN+rVV10 relaxation in a fixed cell, 8 runs (cell with vacuum): from 90 s (144 atoms, 3 k-points, 13 steps) to 6.8 min (216 atoms, 4 k-points, 9 steps) on 16 vCPUs, summing to 22 min.", "r²SCAN+rVV10 single point, 15 runs: from 10 s (72 atoms, 24 k-points) to 1.8 min (144 atoms, 8 k-points, cell with vacuum) on 16 vCPUs, summing to 13 min.", "r²SCAN+rVV10 single point with band energies, 5 runs: from 21 s (72 atoms, 18 k-points, bands at 1 k-point) to 6.5 min (216 atoms, 6 k-points, bands at 14 k-points, cell with vacuum) on 16 vCPUs, summing to 17 min.", "HSE06 single point with band energies (72 atoms, 18 k-points, bands at 1 k-point): 4.4 min on 32 vCPUs (AMD EPYC).", "HSE06 single point, 3 runs (144 atoms, cell with vacuum): from 37 min (2 k-points) to 2.6 h (3 k-points) on 32 vCPUs, summing to 4.1 h.", "HSE06 single point (144 atoms, 3 k-points, cell with vacuum): 82 min on 16 vCPUs (Intel Xeon).", "Together these used 182 vCPU-hours.", "These runs were for 4 cuts of its faces together."]}}